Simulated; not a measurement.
{"formula": "MnO", "space_group": "R-3m", "property": "the elastic constants, and the bulk, shear and Young's moduli", "method": {"name": "small strains, starting from the crystal as relaxed in rev-vdW-DF2", "program": "VASP 6.6.1", "run_in": "rev-vdW-DF2", "as_run": ["VASP strained the relaxed crystal, in rev-vdW-DF2."], "by_quantity": ["elastic constant C₁₁, elastic constant C₁₂, elastic constant C₁₃, elastic constant C₃₃, elastic constant C₄₄, elastic constant C₆₆: rev-vdW-DF2; in the listed cell's axes, as a mean over any domains of the calculated R-3m structure"], "in_general": "The cell is strained slightly along each independent direction, its atoms are relaxed, and the elastic constants are read from the stresses, in the ground state's own method and magnetic order. The moduli are Hill's means for a dense polycrystal at 0 K. They say how a perfect crystal gives at first, and nothing of when it yields or breaks. Our DFT code, VASP or ABINIT gives the forces and stresses, and our own scripts fit the constants to them. Outside our DFT code they also relax the atoms, and they correct VASP's stress for its cutoff."}, "notes": ["VASP strained the relaxed crystal, in rev-vdW-DF2."], "structure": {"cell": {"a": 3.161, "c": 7.374}, "sites": [["Mn", "3a", 0, 0, 0], ["O", "3b", 0, 0, 0.5]], "relaxed_in": "rev-vdW-DF2", "starting_structure": "a measured one from the Crystallography Open Database"}, "values": {"bulk_modulus_in_GPa": 155, "shear_modulus_in_GPa": 49, "Young's_modulus_in_GPa": 134}, "notes_on_the_results": {"notes": ["Elastic constants in GPa (atoms relaxed under strains of about 1%, x along a and y in the plane of a and b): C₁₁ = 254, C₁₂ = 136, C₁₃ = 110, C₃₃ = 198, C₄₄ = 39.4, C₁₄ = 8.4.", "A polycrystal, by Hill's mean: bulk modulus 155 GPa, shear modulus 49.4 GPa, Young's modulus 134 GPa, Poisson's ratio 0.36."]}, "run_times": {"this_calculation": ["The learned potential PET-OMat, finite-difference Hessian to precondition DFT's relaxation, 5 runs (4 atoms): 2 to 3 s each on 4 vCPUs (AMD EPYC), summing to 11 s.", "VASP, rev-vdW-DF2 relaxation in a fixed cell for the elastic constants, 5 runs (4 atoms, 500 k-points, spin-polarised, 1 step): 41 to 87 s each on 16 vCPUs, summing to 5.3 min.", "Together these used 86 vCPU-minutes."]}}